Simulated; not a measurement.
{"property": "local vibrational modes of a defect", "host": "bulk hexagonal BN", "formula": "BN", "defect": "O on a site of N paired with an interstitial H", "symbol": "O_N–H_i", "charge": "+1", "space_group_of_the_host": "P6_3/mmc", "series": ["Local modes of an interstitial H paired with another defect, in bulk hexagonal BN", "Local modes of O_N–H_i in bulk hexagonal BN, by charge", "Local modes of O_N–H_i(+1) across hosts"], "method": "Every value is calculated by DFT, and not measured, in the plane-wave PAW program VASP 6.6.1, and is in the meta-GGA r²SCAN unless it's under another method's name. The cell has 168 sites, on the measured lattice (Wyckoff, Crystal Structures, volume 1, 1963), with one mean-value k-point, a cutoff of 500 eV and the PAW files B_GW, H_GW, N_GW_new and O_GW_new. Its charge has a uniform background, and its forces no correction for that. Each run began with a rough one in PBEsol, from neutral atoms, whose mismatch in charge can set off a BRMIX warning there. The form and spin that it starts from were the lowest at this charge in HSE06, in a search of many sites, shapes and spins in our DFT code, on an earlier build, in which this charge is stable for some Fermi levels. That leaves out states whose carrier spreads into the host's bands. Such a search misses a lower form in about 4% of cases. r²SCAN relaxed that start, and moved each light atom (H#2 and O#1) by ±0.02 Å along three axes. The other force constants began as the perfect supercell's in r²SCAN, with guessed springs for new bonds. Those that a local mode needs were then calculated, by further moves along it, until at least 95% of it lay along calculated moves. That analysis is by our own code. To compare methods, r²SCAN, the screened hybrid HSE06 and the GGAs PBEsol and RPBE were each set to relax the defect in a cell of 96 sites with one k-point, and to move it there along the highest of those modes, up to three (only the highest of a degenerate set), allowing for a small change in their shape. All keep that one lattice. Each method's own would change its values. There is no dispersion term, spin–orbit coupling, temperature or zero-point expansion of the lattice.", "lab_check": "For modes of H, r²SCAN passed a check against 43 measured lines, mostly stretches, in Si, Ge, III–V and II–VI compounds and oxides. Taking the anharmonic fundamental where one is given, it was 3.3% off on average and 12% at worst, and its changes between defects in one host were 15% off, with the right sign in all 61 that were over 3%. Ten of those stretches have only a harmonic value, which was 5% too high on average. With the same anharmonic shifts, HSE06 was about 4% off (mostly too high), PBEsol 6% (mostly too low) and RPBE 3%. For modes of heavier atoms, r²SCAN passed a check against 45 measured lines in semiconductors, with none in an oxide. It found no mode for one. Its harmonic values of the rest were 2.0% off on average and 9% at worst, and its changes between defects in one host were 8% off, with the right sign in 269 of the 270 that were over 3%. HSE06 was about 2% off, and PBEsol and RPBE 3 to 4% too low. Over both H and heavier atoms, 45 isotope shifts were 4.6% off. Most of the measured lines were read in abstracts, reviews and tables, and no mode in a gap of the host's bands was among them.", "known_error": "Most defects' modes in such crystals differ by under 3% between this cell and a smaller one. But among those for which the smaller was given up, as here, they differed by up to 15%, and no cell larger than this one was tried. Harder PAW files at 950 eV changed 115 defects' modes by 0.5% on average and 7% at most. Moving every atom changed three defects' by at most 0.2%. A mode near a band's edge can count as local in one cell and not in another, and one can be missed if it's weakly localised, above all in a gap, or if it lies mostly on a displaced neighbour. Under 1,000 cm⁻¹ HSE06's values, which come from its forces, are now and then rough. ", "definitions": "A local mode here lies outside the perfect crystal's phonon bands (over 1% above their top, or in a gap and 2.5% clear of them), and has at least 30% of its kinetic energy on the light atoms and their neighbours. The defect's other atoms may have modes of their own, which are given apart, and only where they were calculated and lie over 2% above the bands. The point group is that of the atoms within about 3 Å of the defect, to 0.05 Å. Modes that it makes degenerate are given as one, at their mean, since the cell's shape and its k-points can split them, and can lower the point group too. Wavenumbers are harmonic unless they're called anharmonic, and are for each element's commonest isotope. Whether a mode shows in infrared absorption or Raman scattering isn't calculated. A light atom's force constants and own wavenumbers are with every other atom held, along its three principal axes, and aren't lines of a spectrum. Its quartiles are those of the wavenumbers among which its kinetic energy along that axis is shared once all atoms move. Inside the host's bands these are rough, since they rest mostly on the perfect crystal's force constants, and are no sharp lines. A small v is a vacancy.", "notes": ["A smaller cell, of 96 sites, was tried first and given up. A light atom's bond came out 0.9% off the search's."], "structure_in_r²SCAN": {"shape": "One O lies on a 3-fold site of N, with 3 B at 1.47 to 1.57 Å. One H lies between the sites, with 1 B at 1.32 Å. Those two atoms are 2.20 Å apart.", "point_group": "Cs", "atoms_Å": {"O#1": "0.000 0.000 0.000", "H#2": "-1.276 0.733 -1.634", "B#3": "-1.329 0.768 -0.313", "B#4": "-0.024 -1.466 -0.032", "B#5": "1.259 0.754 -0.034"}, "largest_force_left_eV/Å": 0.009}, "electrons_in_r²SCAN": {"net_spin_μB": 1, "moments_in_the_atoms'_spheres_μB": {"H#2": 0.19, "B#3": 0.05}, "least_gap_within_one_spin_at_the_k_point_eV": 1.29, "energies_of_other_net_spins_above_it_unrelaxed_with_96_sites_and_one_k_point_eV": {"3 μB": 5.07}}, "top_of_the_host's_phonon_bands_in_r²SCAN": "1541 cm⁻¹, from the force constants of a perfect cell of 168 sites. Those lack the long-range field of the longest longitudinal optical waves, which may lie higher, or in a gap. Without that field a gap among the optical bands can also close, and a mode in it then isn't listed.", "local_modes": [{"r²SCAN_wavenumber_cm⁻¹": 1673, "degeneracy": 1, "lies": "9% above the host's phonon bands", "motion": "It mainly stretches B#3–H#2.", "shares_of_its_kinetic_energy": {"H#2": 0.84, "B#3": 0.03}, "moves_for_a_longest_of_1": {"H#2": "-0.01 0.01 -1.00", "B#3": "0.01 -0.01 0.05"}, "changes_of_bonds_with_those_moves": {"H#2–B#3": 1.05}, "direction_of_H#2's_move": "1° from the c axis", "isotopes_in_r²SCAN": [{"change": "D in place of H at H#2", "no_value": "It then mixes with other modes, or no longer counts as local."}], "by_method_with_96_sites_and_one_k_point_cm⁻¹": {"r²SCAN": 1652, "HSE06": 1592, "PBEsol": 1694, "RPBE": 1825}, "methods'_range_as_%_of_their_mean": 13.8}], "light_atoms_in_r²SCAN": [{"atom": "H#2", "neighbours_Å": {"B#3": 1.323}, "principal_axes": [{"axis": "0.02 -0.01 1.00", "force_constant_eV/Å²": 9.52, "own_wavenumber_cm⁻¹": 1603, "quartiles_cm⁻¹": [1670, 1670, 1670]}, {"axis": "0.87 -0.50 -0.02", "force_constant_eV/Å²": 3.09, "own_wavenumber_cm⁻¹": 913, "quartiles_cm⁻¹": [930, 950, 950]}, {"axis": "0.50 0.87 0.00", "force_constant_eV/Å²": 2.33, "own_wavenumber_cm⁻¹": 792, "quartiles_cm⁻¹": [790, 810, 840]}], "harmonic_zero_point_energy_saved_by_D_meV": 59}, {"atom": "O#1", "neighbours_Å": {"B#4": 1.467, "B#5": 1.467, "B#3": 1.567}, "principal_axes": [{"axis": "-0.50 -0.86 0.00", "force_constant_eV/Å²": 39.2, "own_wavenumber_cm⁻¹": 816, "quartiles_cm⁻¹": [580, 820, 960]}, {"axis": "-0.86 0.50 -0.08", "force_constant_eV/Å²": 33.2, "own_wavenumber_cm⁻¹": 751, "quartiles_cm⁻¹": [570, 780, 860]}, {"axis": "-0.07 0.04 1.00", "force_constant_eV/Å²": 8.28, "own_wavenumber_cm⁻¹": 375, "quartiles_cm⁻¹": [190, 270, 320]}]}], "bonds_by_method_with_96_sites_and_one_k_point_Å": {"H#2–B#3": {"r²SCAN": 1.331, "HSE06": 1.358, "PBEsol": 1.331, "RPBE": 1.297}, "mean from O#1 to B#4 and B#5": {"r²SCAN": 1.467, "HSE06": 1.467, "PBEsol": 1.465, "RPBE": 1.466}}, "host_crystal": {"primitive_cell_Å": ["2.5040 0.0000 0.0000", "-1.2520 2.1685 0.0000", "0.0000 0.0000 6.6610"], "supercell_matrices": {"168 sites": [[-2, 3, -1], [-2, 3, 1], [5, 3, -1]], "96 sites": [[3, 0, 1], [-3, 0, 1], [-2, -4, -1]]}}, "run_times": ["r²SCAN relaxation, force constants and local modes, in VASP, in the small cell (97 atoms): 2,695 s on 16 vCPUs (AMD EPYC).", "r²SCAN relaxation, force constants and local modes, in VASP, in the main cell (169 atoms): 3,041 s on 32 vCPUs (AMD EPYC).", "r²SCAN relaxation and displacements, in VASP, in the small cell (97 atoms): 596 s on 16 vCPUs (Intel Xeon).", "HSE06 relaxation and displacements, in VASP, in the small cell (97 atoms): 1,730 s on 32 vCPUs (AMD EPYC).", "PBEsol relaxation and displacements, in VASP, in the small cell (97 atoms): 542 s on 16 vCPUs (AMD EPYC).", "RPBE relaxation and displacements, in VASP, in the small cell (97 atoms): 467 s on 16 vCPUs (AMD EPYC).", "r²SCAN single point at another spin, in VASP, in the small cell (97 atoms): 127 s on 16 vCPUs (AMD EPYC)."]}